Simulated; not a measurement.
{"formula": "MnAuTe4", "space_group": "C2/m", "property": "magnetocrystalline anisotropy and orbital moments", "method": {"name": "r²SCAN with spin–orbit coupling, in the projected form, by second variation, summed by tetrahedra", "program": "dft", "known_error": "On 20 ferromagnetic metals in our tests, given their measured structures and orders, it had the measured easy direction for 16 and the anisotropy constant within a factor of two for 10, but another order can reverse its sign. r²SCAN has no unique form for spins that can tilt. On 60 random magnets with small cells, in the DFT code but with smearing, older PAW data and coarser k-meshes, the spin–orbit part in its multicollinear form, which we trust less, differed from the projected form's by a median of 21%, and had the other sign for 6. In the projected form, second variation came within 10% of self-consistent runs for 56 of the 58 of those that had both."}, "notes": ["The anisotropy field is 2K/M, the magnetic hardness is √(K/μ₀M²), and the bound on the energy product is for a coercivity as large as that field.", "With so heavy an element, second variation can be a third off a self-consistent result.", "The anisotropy is for 0 K, and includes the dipolar energy. We haven't tested the orbital moments against measurements.", "An element's sites are numbered as they come in the structure.", "The remaining notes are on the crystal's structure and ground state.", "r²SCAN+rVV10 can give a metal moments that are too large, or that the real one lacks, and can choose the wrong order."], "caution": "The crystal's structure or ground state is in some doubt; see the notes after the results.", "values": {"anisotropy_constant_MJ_per_m3": 1.53, "anisotropy_energy_meV_per_magnetic_atom": 1.5, "easy_axis": "[1 0 −0.19]", "hard_axis": "[0.34 0 1]", "direction_is_clear_of_the_k_point_error": true, "anisotropy_field_T": 15, "magnetic_hardness_parameter": 5.28, "bound_on_the_energy_product_kJ_per_m3": 14, "spin_magnetisation_T": 0.26, "orbital_moments_μB": {"spins along [1 0 −0.19]": {"Mn": 0.059, "Te1": 0.003, "Te2": 0.037}, "spins along b": {"Mn": 0.035, "Te1": 0.018, "Te2": 0.013}}}, "structure": {"cell": {"a": 13.257, "b": 4.032, "c": 7.208, "beta": 123.71}, "sites": [["Mn", "2a", 0, 0, 0], ["Au", "2d", 0, 0.5, 0.5], ["Te", "4i", 0.1537, 0, 0.8475], ["Te", "4i", 0.3775, 0, 0.6944]], "relaxed_in": "r²SCAN+rVV10", "starting_structure": "a calculated one from the Alexandria database"}, "ground_state": {"method": "r²SCAN+rVV10", "program": "dft", "energy_above_hull_meV_per_atom": 31, "magnetic_order": "ferromagnetic", "kind_of_order_is_decided_in_this_method": false}, "notes_on_the_results": {"notes": ["Spin–orbit coupling is added to the collinear state by second variation. In r²SCAN the spin moments within atomic spheres are Mn 3.89, Te1 −0.04, Te2 −0.12 μB.", "The easiest direction is [1 0 −0.19]. Spins along b cost 1.53 meV per magnetic atom more, and along [0.34 0 1], the hardest, 1.98. The barrier between the first two is K = 1.53 MJ/m³, to within about 0.06 from the k-points and how they are summed.", "In meV per magnetic atom, the energy along b less that along [1 0 −0.19] is made of +1.44 from spin–orbit coupling in second variation with smearing, +0.11 from removing the smearing and −0.02 from the dipolar fields between the atoms (without a sample's shape). Half the change in each element's spin–orbit energy is Mn +0.39, Au +0.23, Te +0.77. That splits what two elements cause together equally between them, and would add up to the first part if second order were exact.", "Orbital moments are means over a site's atoms, projected on orthogonalised (Löwdin) atomic orbitals, in second variation, and positive where parallel to the atom's spin.", "The dipolar part is summed over the spin density of the run without spin–orbit coupling. It leaves out each atom's field on itself, taking an atom to be all the points that lie nearest to it.", "In its projected form, r²SCAN sees the spin density only along the direction that is being tested, so a tilt of the spins away from that direction has no exchange field.", "The finest k-mesh has 6,075 points. The directions' energies are summed on it by tetrahedra, which have no smearing but converge more slowly with the k-mesh. The density, the spin and orbital moments and the elements' shares have a Gaussian smearing of 0.1 eV. The PAW data and the cutoff, of 528 eV, are the defaults of the DFT code.", "The remaining notes are on the crystal's structure and ground state.", "Another structure of this formula, one built by analogy with a form of AuCrTe₄, in space group P2/m, lies 18 meV per atom below the crystal.", "The magnetic order is undecided, since the lowest states are too close to rank with confidence."]}, "run_times": {"this_property": ["r²SCAN single point (6 atoms, 225 k-points, spin-polarised): 30 s on 4 vCPUs (Intel Xeon).", "NumPy and SciPy, dipolar sum over the spin density: 4 s on 4 vCPUs (Intel Xeon).", "r²SCAN single point with force-theorem magnetic anisotropy, continued from the converged state, 2 runs (6 atoms, 225 k-points, spin-polarised): 3.9 min (1,800-point k-mesh for the non-self-consistent bands) and 12 min (6,075-point k-mesh for the non-self-consistent bands) on 4 vCPUs (Intel Xeon).", "Together these used 66 vCPU-minutes."]}}